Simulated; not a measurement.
{"formula": "La2PtS", "space_group": "R-3m", "property": "electric field gradients and quadrupole couplings", "method": {"name": "r²SCAN+rVV10", "program": "dft", "known_error": "In our tests on 74 crystals, 83 quadrupole couplings of various elements lay typically 10% from the measured ones, and within 25% four times in five, though small ones can be far off."}, "notes": ["The gradients are for atoms at rest. Vzz is the tensor's principal value of largest size. A coupling is the size of eQVzz/h, for the isotope's tabulated quadrupole moment Q (Stone, IAEA, INDC(NDS)-0833, 2021).", "Spin–orbit coupling is left out, which can move the gradients at and beside Pt. In our tests it moved some heavy elements' by next to nothing, and Bi's in Bi₂Se₃ by over half."], "caution": "Some of these results are doubtful; see the notes after them.", "structure": {"cell": {"a": 4.128, "c": 21.772}, "sites": [["La", "6c", 0, 0, 0.2531], ["Pt", "3a", 0, 0, 0], ["S", "3b", 0, 0, 0.5]], "relaxed_in": "r²SCAN+rVV10", "starting_structure": "a calculated one from the Alexandria database"}, "values": {"sites": {"La": {"Vzz_1e21_V_per_m2": -7.01, "asymmetry": 0.0, "Vzz_axis": "along c", "isotope": "139La", "quadrupole_coupling_size_MHz": 34.9, "highest_NQR_line_MHz": 7.48}, "Pt": {"Vzz_1e21_V_per_m2": null}, "S": {"Vzz_1e21_V_per_m2": -0.51, "asymmetry": 0.0, "isotope": "33S", "quadrupole_coupling_size_MHz": 0.857, "highest_NQR_line_MHz": 0.428}}}, "ground_state": {"method": "r²SCAN+rVV10", "program": "dft", "energy_above_hull_meV_per_atom": 98, "magnetic_order": "none"}, "notes_on_the_results": {"notes": ["In 10²¹ V/m², Vzz comes out as −7.94 (asymmetry 0.00) at Pt. That isn't given as a value, since it's what is left of large parts that cancel, on which our codes have disagreed.", "At S, a coarser mesh of k-points may change the gradient by up to a quarter, or by 0.04 × 10²¹ V/m² where it is small.", "The remaining notes are on the crystal's structure and ground state.", "Spin–orbit coupling takes the ground state's density of states at the Fermi level from 0.58 to 0.42 per eV per atom. So large a change may come from a sharp peak, and is then unreliable."]}, "run_times": {"this_property": ["r²SCAN+rVV10 single point with electric field gradients, 2 runs (4 atoms): 10 s (4,000 k-points) and 17 s (10,800 k-points) on 16 vCPUs (AMD EPYC)."]}}